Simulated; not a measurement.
{"formula": "Sr2EuUO6", "space_group": "P2_1/c", "property": "electric field gradients and quadrupole couplings", "method": {"name": "r²SCAN", "program": "dft", "known_error": "In our tests on 74 crystals, none a known magnet or with a U, 83 quadrupole couplings lay typically 10% from the measured ones, but small ones can be far off, and in four salts with nearly degenerate d orbitals Fe's Mössbauer splittings were mostly 1.6 to 3 times too large."}, "notes": ["The gradients are for atoms at rest. Vzz is the tensor's principal value of largest size. A coupling is the size of eQVzz/h, for the isotope's tabulated quadrupole moment Q (Stone, IAEA, INDC(NDS)-0833, 2021). A site's number counts its element's sites in the structure's order.", "Spin–orbit coupling is left out, which can move the gradients at and beside Eu and U. In our tests it moved some heavy elements' by next to nothing, and Bi's in Bi₂Se₃ by over half.", "The gradients are those of the magnetic state, whose order, uneven filling of the orbitals or slight distortion can give a site a gradient or an asymmetry that the structure's symmetry forbids. Where it makes a site's atoms differ, the largest is given. An NQR line leaves out the hyperfine field of that order, which would split it.", "The remaining notes are on the crystal's structure and ground state.", "r²SCAN can make the volume of a compound of divalent Eu 5% too small. It also binds trivalent Eu too weakly, by about 0.6 eV for each Eu atom beyond its usual error, in our test against measurement.", "A partly filled 5f shell has several states in r²SCAN, and a calculation can end in one that is up to 0.1 eV per atom above the lowest, with another gap and another ranking of the magnetic orders.", "The ground state's moments on uranium are the spins alone, without the orbital moments that spin–orbit coupling brings. The real moments on uranium, and their order, may be quite different, or they may vanish.", "r²SCAN can give a metal moments that are too large, or that the real one lacks, and can choose the wrong order."], "caution": "Some of these results are doubtful; see the notes after them.", "structure": {"cell": {"a": 5.993, "b": 6.157, "c": 10.448, "beta": 125}, "sites": [["Sr", "4e", 0.2344, 0.0478, 0.7477], ["Eu", "2a", 0, 0, 0], ["U", "2d", 0.5, 0, 0.5], ["O", "4e", 0.1621, 0.1884, 0.4476], ["O", "4e", 0.2487, 0.7166, 0.4354], ["O", "4e", 0.3733, 0.0484, 0.2645]], "relaxed_in": "r²SCAN", "starting_structure": "a guess, made by putting other elements into another crystal's structure, and relaxing or resizing it with learned potentials"}, "values": {"sites": {"Sr": {"Vzz_1e21_V_per_m2": -5.8, "asymmetry": 0.49, "isotope": "87Sr", "quadrupole_coupling_size_MHz": 42.8, "highest_NQR_line_MHz": 6.98}, "Eu": {"Vzz_1e21_V_per_m2": null}, "U": {"Vzz_1e21_V_per_m2": null}, "O1": {"Vzz_1e21_V_per_m2": 1.07, "asymmetry": 0.52, "Vzz_axis": "at 84° to its shortest bond (to U)", "isotope": "17O", "quadrupole_coupling_size_MHz": 0.66, "highest_NQR_line_MHz": 0.189}, "O2": {"Vzz_1e21_V_per_m2": -1.08, "asymmetry": 0.89, "Vzz_axis": "at 82° to its shortest bond (to U)", "isotope": "17O", "quadrupole_coupling_size_MHz": 0.67, "highest_NQR_line_MHz": 0.181}, "O3": {"Vzz_1e21_V_per_m2": -0.4, "asymmetry": 0.58, "isotope": "17O", "quadrupole_coupling_size_MHz": 0.249, "highest_NQR_line_MHz": 0.07}}}, "ground_state": {"method": "r²SCAN", "program": "dft", "energy_above_hull_meV_per_atom": 0, "magnetic_order": "antiferromagnetic", "kind_of_order_is_decided_in_this_method": false}, "notes_on_the_results": {"notes": ["In 10²¹ V/m², Vzz comes out as +5.06 (asymmetry 0.54) at Eu. That isn't given as a value, since the f shell isn't half full, and this calculation can't be relied on for which of its orbitals are filled.", "In 10²¹ V/m², Vzz comes out as +12.8 (asymmetry 0.29) at U. That isn't given as a value, since the f shell may be partly filled, and this calculation can't be relied on for which of its orbitals are filled.", "At Sr, a coarser mesh of k-points may change the gradient by up to a quarter, or by 0.04 × 10²¹ V/m² where it is small.", "Where the asymmetry is near 1, Vzz's sign and axis say little.", "The remaining notes are on the crystal's structure and ground state.", "Its Eu has a moment of about 6 μB, which marks it as trivalent, or nearly so. The real trivalent ion has no moment in its ground state, since its orbital moment, which is left out here, cancels its spin. r²SCAN also puts its one empty majority-spin 4f level at or just above the Fermi level, which closes any real gap or makes it far too narrow.", "The magnetic order is undecided, since the lowest states are too close to rank with confidence.", "r²SCAN puts europium's filled 4f states too high, which often closes a gap. In that functional the crystal's electrons nearly fill whole bands, so the real one may well be a semiconductor. r²SCAN puts the filled 5f levels of uranium too high and the empty ones too low, which can close a gap. Such salts are usually insulators, so the real crystal may well have a gap."]}, "run_times": {"this_property": ["r²SCAN single point with electric field gradients, with its SCF unconverged, 2 runs (40 atoms, spin-polarised): 21 min (100 k-points) and 29 min (168 k-points) on 16 vCPUs (Intel Xeon).", "r²SCAN single point with electric field gradients, 2 runs (40 atoms, spin-polarised): 12 min (168 k-points) and 46 min (100 k-points) on 32 vCPUs.", "r²SCAN single point, with its SCF unconverged (40 atoms, 144 k-points, spin-polarised): 28 min on 16 vCPUs (Intel Xeon).", "r²SCAN single point, unfinished (40 atoms, 144 k-points, spin-polarised): 5.0 h on 32 vCPUs (Intel Xeon).", "Together these used 211 vCPU-hours."]}}